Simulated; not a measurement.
{"formula": "LaCoAsO6", "space_group": "C2", "property": "band gap and magnetic moments under pressure", "method": {"name": "r²SCAN+U (U = 2.3 eV on Co), from cells of slightly less and more volume with the shape and atoms relaxed, at 0 K", "program": "dft", "known_error": "In our tests of r²SCAN on nine mostly stiff crystals without moments, the gap's dE/d ln V was on average 1.0 eV from the measured one and its dE/dP 7 meV per GPa, though a soft crystal's error per GPa can be many times that, and those tests say nothing of a magnet's slopes."}, "notes": ["The remaining notes are on the crystal's structure and ground state.", "The crystal's structure is within 0.1 Å of space group P312.", "In our tests on oxides, the gap in r²SCAN with a U missed measured ones by 0.5 eV on average, and was about as often too wide as too narrow.", "r²SCAN+U can choose the wrong magnetic order, or give one to a crystal that really has none.", "With a U, an order of the d orbitals can distort a crystal far more than it really does."], "caution": "The crystal's structure or ground state is in some doubt; see the notes after the results.", "structure": {"cell": {"a": 4.915, "b": 8.434, "c": 5.231, "beta": 90.72}, "sites": [["La", "2a", 0, 0, 0], ["Co", "2b", 0, 0.6678, 0.5], ["As", "2b", 0, 0.33, 0.5], ["O", "4c", 0.1194, 0.4938, 0.6985], ["O", "4c", 0.1853, 0.1887, 0.7001], ["O", "4c", 0.195, 0.8063, 0.6995]], "relaxed_in": "r²SCAN+U (U = 2.3 eV on Co)", "starting_structure": "a calculated one from the Alexandria database"}, "values": {"gap_slope_with_pressure_meV_per_GPa": -6.3, "gap_slope_with_log_volume_eV": 1.03, "least_direct_gap_slope_with_log_volume_eV": 1.03, "log_moment_slope_with_log_volume": 0.91, "hydrostatic_bulk_modulus_GPa": 162}, "ground_state": {"method": "r²SCAN+U", "program": "dft", "energy_above_hull_meV_per_atom": 93, "band_gap_eV": 1.68, "magnetic_order": "ferromagnetic", "kind_of_order_is_decided_in_this_method": false}, "notes_on_the_results": {"notes": ["With 2% less and more volume (steps of 0.02 in ln V), and the shape and atoms relaxed, in the same magnetic order, the pressure changes by +3.39 and −3.11 GPa, which is a bulk modulus of 162 GPa. Each 1% of volume changes a by 0.26%, b by 0.28% and c by 0.46%, and the angles too.", "The r²SCAN+U gap changes by −20 meV when squeezed and by +21 meV when stretched, so dE/d ln V is 1.03 eV and dE/dP is −6.3 meV per GPa.", "The gap stays direct, so the least direct gap has nearly the same slope.", "The integral of the spin density's size, which is 0.15 μB per atom, changes by −1.73% when squeezed and by +1.92% when stretched, so d ln m/d ln V is 0.91. The net moment doesn't change.", "The remaining notes are on the crystal's structure and ground state.", "The crystal's relaxation began in space group P312 with 9 atoms in the primitive cell, and didn't keep that symmetry.", "The magnetic order is undecided, since the lowest states are too close to rank with confidence.", "The gap depends on the order: in r²SCAN+U and on the same k-points, another state, with opposed spins and no net moment, has a gap that is 0.12 eV wider."]}, "run_times": {"this_property": ["r²SCAN+U relaxation in a fixed cell, 7 runs (9 atoms, 360 k-points, spin-polarised): from 16 s (1 step) to 85 s (7 steps) on 16 vCPUs (AMD EPYC), summing to 5.8 min.", "r²SCAN+U single point with band energies, 3 runs (9 atoms, 360 k-points, bands at 77 k-points, spin-polarised): 20 to 22 s each on 16 vCPUs (AMD EPYC), summing to 63 s.", "Together these used 1.8 vCPU-hours."]}}